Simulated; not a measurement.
{"formula": "YGaIrO6", "space_group": "P-31c", "property": "infrared spectrum", "method": {"name": "r²SCAN, from the harmonic vibrations at Γ and the Born charges, with those charges from Berry phases, and with the electronic permittivity in HSE06", "program": "dft", "known_error": "In our tests of r²SCAN on 200 measured infrared and Raman lines of 41 crystals, half of the frequencies were within 1.6% and nine in ten within 7%, soft ones worst, but no intensity was compared with a measurement; none of those tests was on a magnet."}, "notes": ["In our tests HSE06's electronic permittivity was 5% below the measured one in MnO, and 7 to 25% below PBEsol+U's in four oxides.", "By symmetry, the optical modes are 3A1g + 8Eg, seen in Raman spectra alone; 5A2u + 9Eu, seen in infrared spectra alone; and 4A1u + 5A2g, seen in neither.", "Only a few kinds of bond are examined in naming a mode's motion, so it may also stretch others.", "The magnetic order has less symmetry than the atoms, and the modes are averaged over its domains, so any splitting that it causes is left out.", "The lines are at their harmonic, transverse frequencies. Stability away from Γ wasn't calculated. Intensities are areas, averaged over directions and for a mole of the formula as it's written. A relative one has the largest as 100, and is null where symmetry forbids the line. Brackets give the direction of the field that is absorbed. Only the main shares of the kinetic energy are given.", "The values leave out spin–orbit coupling.", "The remaining notes are on the crystal's structure and ground state.", "The magnetic orders were compared without spin–orbit coupling, which is strong on Ir, and can change which is lowest.", "r²SCAN can choose the wrong magnetic order, or give one to a crystal that really has none."], "caution": "The crystal's structure or ground state is in some doubt; see the notes after the results.", "values": {"infrared_active_lines": 14, "strongest_line_cm-1": 479, "its_intensity_km_per_mol": 3284, "total_intensity_km_per_mol": 10387, "highest_polar_longitudinal_frequency_cm-1": 734, "lines": [{"frequency_cm-1": 90, "symmetry": "Eg", "relative_intensity": null, "raman_active": true, "kinetic_energy": "Ir 55%, O 24%, Ga 21%"}, {"frequency_cm-1": 113, "symmetry": "A2g", "relative_intensity": null, "raman_active": false, "kinetic_energy": "Ir 81%, O 19%"}, {"frequency_cm-1": 133, "symmetry": "A2u (∥ c)", "relative_intensity": 0, "raman_active": false, "kinetic_energy": "Ga 69%, Ir 28%"}, {"frequency_cm-1": 133, "symmetry": "Eu (⊥ c)", "relative_intensity": 5, "raman_active": false, "kinetic_energy": "Y 94%"}, {"frequency_cm-1": 140, "symmetry": "A2g", "relative_intensity": null, "raman_active": false, "kinetic_energy": "Ga 91%"}, {"frequency_cm-1": 158, "symmetry": "A2u (∥ c)", "relative_intensity": 13, "raman_active": false, "kinetic_energy": "Y 65%, O 29%"}, {"frequency_cm-1": 163, "symmetry": "Eu (⊥ c)", "relative_intensity": 14, "raman_active": false, "kinetic_energy": "Y 78%"}, {"frequency_cm-1": 212, "symmetry": "Eu (⊥ c)", "relative_intensity": 3, "raman_active": false, "kinetic_energy": "O 77%, Ga 19%"}, {"frequency_cm-1": 224, "symmetry": "A1u", "relative_intensity": null, "raman_active": false, "kinetic_energy": "Y 97%"}, {"frequency_cm-1": 240, "symmetry": "Eg", "relative_intensity": null, "raman_active": true, "kinetic_energy": "O 55%, Ga 39%"}, {"frequency_cm-1": 268, "symmetry": "Eu (⊥ c)", "relative_intensity": 36, "raman_active": false, "kinetic_energy": "Ga 51%, O 43%"}, {"frequency_cm-1": 280, "symmetry": "Eg", "relative_intensity": null, "raman_active": true, "kinetic_energy": "O 58%, Ga 35%"}, {"frequency_cm-1": 285, "symmetry": "A2u (∥ c)", "relative_intensity": 3, "raman_active": false, "kinetic_energy": "O 71%"}, {"frequency_cm-1": 307, "symmetry": "Eu (⊥ c)", "relative_intensity": 12, "raman_active": false, "kinetic_energy": "O 66%, Ir 25%"}, {"frequency_cm-1": 316, "symmetry": "A2g", "relative_intensity": null, "raman_active": false, "kinetic_energy": "O 88%"}, {"frequency_cm-1": 319, "symmetry": "Eg", "relative_intensity": null, "raman_active": true, "kinetic_energy": "O 80%, Ir 19%"}, {"frequency_cm-1": 333, "symmetry": "A1u", "relative_intensity": null, "raman_active": false, "kinetic_energy": "O 100%"}, {"frequency_cm-1": 367, "symmetry": "A1g", "relative_intensity": null, "raman_active": true, "kinetic_energy": "O 100%"}, {"frequency_cm-1": 402, "symmetry": "Eu (⊥ c)", "relative_intensity": 24, "raman_active": false, "kinetic_energy": "O 96%", "motion": "stretches Ga–O"}, {"frequency_cm-1": 420, "symmetry": "Eg", "relative_intensity": null, "raman_active": true, "kinetic_energy": "O 98%", "motion": "stretches Ga–O"}, {"frequency_cm-1": 453, "symmetry": "A2u (∥ c)", "relative_intensity": 17, "raman_active": false, "kinetic_energy": "O 87%", "motion": "stretches Ga–O"}, {"frequency_cm-1": 477, "symmetry": "A2g", "relative_intensity": null, "raman_active": false, "kinetic_energy": "O 96%", "motion": "stretches Ga–O"}, {"frequency_cm-1": 479, "symmetry": "Eu (⊥ c)", "relative_intensity": 100, "raman_active": false, "kinetic_energy": "O 89%", "motion": "stretches Ga–O and Ir–O"}, {"frequency_cm-1": 493, "symmetry": "Eg", "relative_intensity": null, "raman_active": true, "kinetic_energy": "O 92%", "motion": "stretches Ga–O"}, {"frequency_cm-1": 576, "symmetry": "Eu (⊥ c)", "relative_intensity": 3, "raman_active": false, "kinetic_energy": "O 99%", "motion": "stretches Ir–O"}, {"frequency_cm-1": 583, "symmetry": "A1g", "relative_intensity": null, "raman_active": true, "kinetic_energy": "O 100%", "motion": "stretches Ga–O"}, {"frequency_cm-1": 584, "symmetry": "A1u", "relative_intensity": null, "raman_active": false, "kinetic_energy": "O 98%", "motion": "stretches Ga–O"}, {"frequency_cm-1": 596, "symmetry": "A2u (∥ c)", "relative_intensity": 46, "raman_active": false, "kinetic_energy": "O 88%", "motion": "stretches Ir–O"}, {"frequency_cm-1": 598, "symmetry": "Eg", "relative_intensity": null, "raman_active": true, "kinetic_energy": "O 99%", "motion": "stretches Ir–O"}, {"frequency_cm-1": 608, "symmetry": "Eu (⊥ c)", "relative_intensity": 39, "raman_active": false, "kinetic_energy": "O 95%", "motion": "stretches Ir–O"}, {"frequency_cm-1": 629, "symmetry": "Eg", "relative_intensity": null, "raman_active": true, "kinetic_energy": "O 95%", "motion": "stretches Ir–O"}, {"frequency_cm-1": 724, "symmetry": "A1u", "relative_intensity": null, "raman_active": false, "kinetic_energy": "O 99%", "motion": "stretches Ir–O"}, {"frequency_cm-1": 732, "symmetry": "A2g", "relative_intensity": null, "raman_active": false, "kinetic_energy": "O 89%", "motion": "stretches Ir–O"}, {"frequency_cm-1": 744, "symmetry": "A1g", "relative_intensity": null, "raman_active": true, "kinetic_energy": "O 100%", "motion": "stretches Ir–O"}]}, "structure": {"cell": {"a": 5.103, "c": 9.691}, "sites": [["Y", "2b", 0, 0, 0], ["Ga", "2c", "1/3", "2/3", 0.25], ["Ir", "2d", "2/3", "1/3", 0.25], ["O", "12i", 0.0074, 0.364, 0.6407]], "relaxed_in": "r²SCAN", "starting_structure": "a calculated one from the Alexandria database"}, "ground_state": {"method": "r²SCAN", "program": "dft", "energy_above_hull_meV_per_atom": 34, "magnetic_order": "antiferromagnetic", "kind_of_order_is_decided_in_this_method": false}, "notes_on_the_results": {"notes": ["The Born charges, as means over directions and each element's atoms, are 4.79 for Y, 3.39 for Ga, 6.46 for Ir and −2.44 for O. A line's dipole needn't follow from the mean Born charges, since their principal values run from 4.16 to 6.04 for Y, from 0.93 to 4.62 for Ga and from −4.13 to −1.14 for O.", "The remaining notes are on the crystal's structure and ground state.", "The magnetic order is undecided, since the states that were compared may fill their orbitals differently.", "Without a U, the gap in r²SCAN of a compound with moments on an open d shell can be several times too narrow."]}, "run_times": {"this_property": ["r²SCAN finite-difference Γ-point phonons with their ground state (36 atoms, 90 k-points, spin-polarised): 60 min on 16 vCPUs (Intel Xeon).", "r²SCAN single point with Berry-phase polarisation, 28 runs (36 atoms, 160 k-points, spin-polarised): 63 s to 4.2 min each on 16 vCPUs, summing to 76 min.", "HSE06 single point (36 atoms, 24 k-points, spin-polarised): 3.3 min on 16 vCPUs (Intel Xeon).", "HSE06 DFPT permittivity and Born charges with their ground state (36 atoms, 24 k-points, further k-points of its own for the field's response, spin-polarised): 38 min on 32 vCPUs (Intel Xeon).", "Together these used 57 vCPU-hours."]}}